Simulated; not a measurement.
{"formula": "SnS", "space_group": "Fddd", "property": "Mössbauer parameters", "of": {"nucleus": "119Sn"}, "method": {"name": "r²SCAN+rVV10", "program": "dft", "known_error": "In our tests its isomer shifts missed 27 measured ones by 0.12 mm/s on average, and its splittings were typically a quarter off, and too large for tin(II)."}, "notes": ["The parameters are for atoms at rest. Velocities are for the γ ray of 23.87 keV. The splitting has the sign of eQVzz, for the excited level's tabulated quadrupole moment Q of −132 mb (Stone, IAEA, INDC(NDS)-0833, 2021).", "The isomer shift is against CaSnO₃ or SnO₂, from the density at the nucleus by a straight line that is fitted to the measured shifts of 27 sites. How well it ranks similar crystals hasn't been tested.", "Spin–orbit coupling is left out, which can move the gradients at and beside Sn. In our tests it moved some heavy elements' by next to nothing, and Bi's in Bi₂Se₃ by over half."], "caution": "The crystal's structure or ground state is in some doubt; see the notes after the results.", "structure": {"origin_choice": 2, "cell": {"a": 7.451, "b": 9.211, "c": 11.519}, "sites": [["Sn", "16e", 0.3801, 0.125, 0.125], ["S", "16f", 0.125, 0.3253, 0.125]], "relaxed_in": "r²SCAN+rVV10", "starting_structure": "a calculated one from the Alexandria database"}, "values": {"sites": {"Sn": {"isomer_shift_mm_per_s": 3.52, "quadrupole_splitting_mm_per_s": 1.08, "Vzz_1e21_V_per_m2": -12.5, "asymmetry": 0.52, "Vzz_axis": "along a"}}}, "ground_state": {"method": "r²SCAN+rVV10", "program": "dft", "energy_above_hull_meV_per_atom": 62, "magnetic_order": "none"}, "notes_on_the_results": {"notes": ["By Löwdin's projections, Sn's valence shell holds 1.83 s and 1.71 p electrons, of which the p orbital along the axis of Vzz holds 0.65 electrons, and the two across it 0.53 each on average. These counts move charge from anions to cations, so they compare only between sites with like neighbours, and to about 0.03 electron. In our tests an imbalance of under 0.2 electron followed the gradient poorly. In a few test crystals an s electron was worth about +3.6 mm/s of shift, and a p electron −0.4.", "The remaining notes are on the crystal's structure and ground state.", "The crystal lies 62 meV per atom above another structure of this formula, a measured one (COD 8104281) in space group Pnma.", "In r²SCAN+rVV10, a gap as narrow as this crystal's is often half the real one, or less."]}, "run_times": {"this_property": ["r²SCAN+rVV10 single point with electric field gradients (8 atoms, 192 k-points): 12 s on 4 vCPUs (AMD EPYC).", "r²SCAN+rVV10 single point (8 atoms, 192 k-points): 16 s on 4 vCPUs (AMD EPYC).", "Together these used 1.9 vCPU-minutes."]}}